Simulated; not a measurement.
{"material": "amorphous Si₀.₇Ti₀.₃O₂ on monolayer MoS₂", "family": "amorphous insulators on monolayer channels", "design": {"channel": "MoS2", "host": "Si", "guest": "Ti", "share": 0.3, "nitrogen": 0}, "what": "one periodic stack of amorphous Si₀.₇Ti₀.₃O₂ and monolayer MoS₂, with two interfaces", "formula": "Mo12Ti12H8O84S24Si28", "method": "A stack is periodic, with one perfect trigonal prismatic sheet of 12 formula units between the two faces of a film of the insulator. The film was melted and quenched alone by the learned potential PET-MAD, with every mass set to 25 u, and four hydrogens on each face, which extra anions balance (two H₂O in an oxide). Restraints kept it within 21 Å, the anions apart, and each hydrogen on an anion near its face. That potential, with D3's dispersion, laid the sheet on the film and set the stack's height. Then r²SCAN+rVV10 relaxed its atoms for up to about eight steps at Γ, and r²SCAN at one other k-point lined up the sheet and the film's middle by the potentials at their atoms. The insulator's edges are medians over 6 cells of the glass alone, which PET-MAD quenched and r²SCAN relaxed. They are from PBE0 with 1/ε∞ of exact exchange, in one snapshot of PET-MAD's zero-point and 300 K vibrations. The sheet is cut from the 2H crystal, as r²SCAN+rVV10 relaxes that. Its edges are the free sheet's in HSE06, each moved as spin–orbit coupling moves r²SCAN's. The code is our DFT code, but for the crystal, the spin–orbit shifts and the glass's ε∞, which are VASP's.", "check_against_measurements": {"summary": "This method failed its check, against 20 barriers for holes by photoemission on MoS₂ and WS₂ of one or more layers. A change of insulator was 1.31 eV off (root mean square), where 0.5 was allowed and predicting no change gives 1.28. The values were 1.0 eV off, and the worst, one each of TiO₂ and ZnO, 2.5 eV. Three changes of channel on silica were 0.95 eV off, against 0.57. Six conduction edges by internal photoemission were from 0.4 eV too low to 1.4 eV too high. These figures are from before hydrogen was tethered to the anions in the melt. The channel's gap, which the barrier for electrons subtracts, is unchecked, as are the density, the permittivity and the bonds.", "properties": {}}, "caveats": ["The barriers rest on the dipoles of the film's faces, which the potential and the assumed amount of hydrogen set, and the standard errors leave that out. The potential feels no long-range field, and nothing keeps a film unpolarised. So a stack's barriers are for the film's middle, between faces whose own can differ by 2 eV. An insulator that is grown on a sheet may meet it quite differently, and its screening of the sheet's gap isn't included.", "A stack has a gap if r²SCAN gives it over 0.3 eV at its one k-point. The others are averaged in, and the mean is unsound if they are the majority.", "By our own rule, a cell is partly crystallised if its cations' strongest Bragg peak is over half a perfect crystal's. Glassy ones have 0.15 to 0.4 of it, and some lie between.", "The hybrid's gaps of these glasses can miss those of real films by about 2 eV either way. Silica's is 9.9 eV against a measured 8.9 (Afanas'ev and Stesmans, 2000).", "The quick quench leaves defects in some films, such as molecules of water, or silicon with under four anions."], "against_photoemission": "This very pair wasn't compared. In the check's SiO₂ on monolayer MoS₂, the insulator's conduction edge over the channel's valence edge is 1.41 eV above one group's measured value. In the check's SiO₂ on multilayer MoS₂, the insulator's conduction edge over the channel's valence edge is 0.97 eV above one group's measured value. This design may miss by another amount.", "this_stack": {"electron_barrier_ev": 1.343, "hole_barrier_ev": 3.781, "r2scan_gap_at_one_k_point_ev": 1.846}, "mean_of_all_stacks": {"electron_barrier_ev": 1.43, "hole_barrier_ev": 3.693, "percent_with_a_gap": 100.0}, "partly_crystallised": false, "strongest_bragg_peak_of_the_cations": 0.22, "closest_pair_across_without_hydrogen": {"atoms": "S–O", "angstrom": 2.95}, "hydrogens_on_no_anion": 0, "oxygens_with_two_or_more_hydrogens": 1, "silicons_with_under_four_anions": 0, "quench_ps": 13.8, "structure_from_learned_potential": {"lattice_angstrom": [[11.0, 0.0, 0.0], [-5.5, 9.526, 0.0], [0.0, 0.0, 27.529]], "sites_fractional": [["Mo", 0.1753, 0.6581, 0.0493], ["S", 0.8402, 0.3237, 0.9914], ["S", 0.84, 0.3224, 0.1039], ["Mo", 0.3401, 0.9906, 0.0484], ["S", 0.0094, 0.658, 0.9933], ["S", 0.0059, 0.6573, 0.1048], ["Mo", 0.1725, 0.1567, 0.0482], ["S", 0.8402, 0.8243, 0.9916], ["S", 0.8381, 0.8232, 0.1045], ["Mo", 0.3402, 0.4913, 0.0482], ["S", 0.0056, 0.156, 0.9919], ["S", 0.0058, 0.1567, 0.1046], ["Mo", 0.5071, 0.8245, 0.0484], ["S", 0.1738, 0.4929, 0.9923], ["S", 0.1732, 0.4898, 0.105], ["Mo", 0.5065, 0.3242, 0.0478], ["S", 0.173, 0.9902, 0.992], ["S", 0.1729, 0.9907, 0.1048], ["Mo", 0.6728, 0.6573, 0.0476], ["S", 0.3391, 0.3241, 0.9916], ["S", 0.3401, 0.3244, 0.1044], ["Mo", 0.839, 0.9899, 0.0482], ["S", 0.5062, 0.6582, 0.9917], ["S", 0.5073, 0.6578, 0.1045], ["Mo", 0.6729, 0.1564, 0.0477], ["S", 0.3405, 0.824, 0.9924], ["S", 0.3416, 0.8256, 0.1053], ["Mo", 0.839, 0.4897, 0.0481], ["S", 0.5059, 0.1567, 0.9914], ["S", 0.5073, 0.1585, 0.1045], ["Mo", 0.0061, 0.8244, 0.0486], ["S", 0.6733, 0.4905, 0.9914], ["S", 0.6723, 0.4914, 0.104], ["Mo", 0.0068, 0.3234, 0.0479], ["S", 0.6729, 0.9898, 0.9915], ["S", 0.6736, 0.9912, 0.1047], ["Si", 0.5897, 0.0095, 0.7312], ["O", 0.6097, 0.7561, 0.551], ["O", 0.7995, 0.4433, 0.7864], ["Ti", 0.5213, 0.1456, 0.8266], ["Ti", 0.7843, 0.4596, 0.8515], ["O", 0.9503, 0.877, 0.22], ["Si", 0.3177, 0.7582, 0.7056], ["Si", 0.0267, 0.6667, 0.4747], ["O", 0.1514, 0.2645, 0.376], ["O", 0.0577, 0.7552, 0.4241], ["Ti", 0.0617, 0.3986, 0.8465], ["O", 0.957, 0.4708, 0.869], ["Si", 0.9686, 0.9088, 0.6459], ["O", 0.6704, 0.991, 0.5083], ["O", 0.6972, 0.9932, 0.6031], ["O", 0.4247, 0.9225, 0.7176], ["Si", 0.3151, 0.1049, 0.5036], ["O", 0.2053, 0.776, 0.8807], ["O", 0.3106, 0.7452, 0.6469], ["O", 0.378, 0.7454, 0.4343], ["O", 0.3578, 0.4058, 0.254], ["O", 0.5695, 0.3144, 0.2589], ["O", 0.3122, 0.9784, 0.811], ["O", 0.403, 0.0155, 0.6264], ["O", 0.5605, 0.4907, 0.3333], ["O", 0.2139, 0.5278, 0.8144], ["O", 0.7539, 0.7533, 0.7895], ["O", 0.6908, 0.1054, 0.6878], ["O", 0.4242, 0.2902, 0.6116], ["O", 0.6831, 0.2278, 0.6062], ["O", 0.8132, 0.4521, 0.1956], ["O", 0.0326, 0.0742, 0.651], ["O", 0.2016, 0.4718, 0.4373], ["O", 0.437, 0.5318, 0.5983], ["O", 0.6527, 0.2847, 0.8659], ["Si", 0.0559, 0.2301, 0.655], ["Ti", 0.0437, 0.0547, 0.2432], ["O", 0.6633, 0.5372, 0.8491], ["O", 0.0781, 0.4561, 0.3548], ["Ti", 0.0305, 0.757, 0.7204], ["O", 0.0715, 0.0624, 0.3082], ["O", 0.3969, 0.7891, 0.817], ["O", 0.9576, 0.8642, 0.5896], ["O", 0.4782, 0.5997, 0.8088], ["Ti", 0.4999, 0.1816, 0.5967], ["O", 0.3608, 0.6553, 0.7336], ["O", 0.7256, 0.1706, 0.2487], ["Ti", 0.7814, 0.871, 0.7391], ["Si", 0.4247, 0.8874, 0.4029], ["O", 0.0001, 0.7598, 0.5136], ["O", 0.2053, 0.1492, 0.21], ["Ti", 0.6831, 0.9043, 0.3611], ["O", 0.1576, 0.6465, 0.4904], ["O", 0.6253, 0.3295, 0.7062], ["O", 0.9745, 0.2685, 0.8], ["O", 0.5269, 0.0217, 0.4364], ["O", 0.1167, 0.3263, 0.8955], ["Si", 0.3638, 0.3908, 0.631], ["Si", 0.8221, 0.1223, 0.2784], ["O", 0.8268, 0.8308, 0.6788], ["Si", 0.5056, 0.5602, 0.3733], ["O", 0.6249, 0.3669, 0.4523], ["Ti", 0.2301, 0.0645, 0.7727], ["Si", 0.7484, 0.1405, 0.6324], ["Si", 0.9109, 0.3738, 0.3432], ["O", 0.4414, 0.8576, 0.5642], ["O", 0.6076, 0.1037, 0.779], ["O", 0.8713, 0.4375, 0.2964], ["Si", 0.1845, 0.9141, 0.4147], ["O", 0.628, 0.8866, 0.7405], ["O", 0.6105, 0.5046, 0.7553], ["Si", 0.3634, 0.6418, 0.7924], ["O", 0.8714, 0.2151, 0.3284], ["O", 0.6263, 0.7229, 0.3752], ["O", 0.0811, 0.2803, 0.7115], ["O", 0.2963, 0.9001, 0.3803], ["Si", 0.7347, 0.4683, 0.7371], ["O", 0.4715, 0.0057, 0.8748], ["Ti", 0.4522, 0.3473, 0.2939], ["Si", 0.6053, 0.9004, 0.5571], ["O", 0.1854, 0.8212, 0.5797], ["Si", 0.5036, 0.4005, 0.4688], ["Si", 0.1736, 0.1403, 0.3536], ["O", 0.861, 0.5949, 0.7092], ["O", 0.4025, 0.4098, 0.6885], ["O", 0.4807, 0.4849, 0.4252], ["O", 0.1785, 0.0369, 0.5394], ["O", 0.4547, 0.1349, 0.5336], ["O", 0.1644, 0.7126, 0.7278], ["O", 0.7511, 0.9626, 0.2992], ["O", 0.8884, 0.6504, 0.8921], ["Si", 0.4872, 0.594, 0.5444], ["Si", 0.2761, 0.6147, 0.4696], ["O", 0.2703, 0.9812, 0.4643], ["Si", 0.3326, 0.8571, 0.6043], ["O", 0.7674, 0.2339, 0.4663], ["O", 0.3049, 0.1287, 0.7139], ["O", 0.8162, 0.3779, 0.3873], ["Si", 0.7736, 0.3729, 0.444], ["Si", 0.1944, 0.428, 0.3811], ["O", 0.4345, 0.2362, 0.7922], ["O", 0.0653, 0.893, 0.7645], ["O", 0.5438, 0.5007, 0.5164], ["Si", 0.6821, 0.0662, 0.4573], ["O", 0.1594, 0.1808, 0.7884], ["O", 0.1345, 0.0174, 0.3931], ["Ti", 0.7444, 0.3449, 0.2487], ["O", 0.1963, 0.3302, 0.6245], ["O", 0.8911, 0.5136, 0.47], ["O", 0.3562, 0.2542, 0.4782], ["O", 0.3344, 0.2082, 0.3347], ["O", 0.9186, 0.2307, 0.6336], ["Si", 0.0826, 0.872, 0.5561], ["O", 0.3485, 0.5269, 0.3557], ["O", 0.7525, 0.0137, 0.4156], ["O", 0.0772, 0.8611, 0.667], ["O", 0.9454, 0.1471, 0.2407], ["Si", 0.6239, 0.6006, 0.8036], ["Ti", 0.4538, 0.3047, 0.726], ["O", 0.515, 0.8891, 0.3561], ["Si", 0.0359, 0.1989, 0.763], ["Si", 0.3403, 0.8762, 0.8474], ["O", 0.3609, 0.5909, 0.5126], ["O", 0.9083, 0.0431, 0.7524], ["H", 0.9043, 0.5212, 0.1839], ["H", 0.26, 0.2507, 0.2141], ["H", 0.3217, 0.4635, 0.2662], ["H", 0.8575, 0.806, 0.2294], ["H", 0.1397, 0.6823, 0.8695], ["H", 0.1741, 0.2845, 0.8897], ["H", 0.832, 0.6909, 0.9017], ["H", 0.9618, 0.6735, 0.9159]]}, "structure_after_r2scan": {"lattice_angstrom": [[11.0, 0.0, 0.0], [-5.5, 9.526, 0.0], [0.0, 0.0, 27.529]], "sites_fractional": [["Mo", 0.2236, 0.6495, 0.0365], ["S", 0.8895, 0.3146, 0.9798], ["S", 0.8913, 0.3159, 0.0926], ["Mo", 0.3902, 0.9831, 0.0364], ["S", 0.0566, 0.6493, 0.9801], ["S", 0.0563, 0.6493, 0.0931], ["Mo", 0.2236, 0.1492, 0.0368], ["S", 0.8909, 0.8173, 0.9792], ["S", 0.8892, 0.8152, 0.0928], ["Mo", 0.3904, 0.4829, 0.0359], ["S", 0.057, 0.148, 0.9802], ["S", 0.0563, 0.1492, 0.0932], ["Mo", 0.5568, 0.816, 0.0362], ["S", 0.2235, 0.4834, 0.9794], ["S", 0.224, 0.4827, 0.0929], ["Mo", 0.5571, 0.3164, 0.036], ["S", 0.2237, 0.9835, 0.9797], ["S", 0.2233, 0.9825, 0.0933], ["Mo", 0.7236, 0.6497, 0.0354], ["S", 0.3896, 0.3154, 0.9793], ["S", 0.3909, 0.3169, 0.093], ["Mo", 0.8897, 0.9825, 0.0364], ["S", 0.5564, 0.6498, 0.9789], ["S", 0.5573, 0.6492, 0.0925], ["Mo", 0.723, 0.1489, 0.0366], ["S", 0.3902, 0.8163, 0.9796], ["S", 0.3904, 0.8162, 0.093], ["Mo", 0.8899, 0.4824, 0.0361], ["S", 0.5573, 0.1495, 0.98], ["S", 0.5565, 0.1501, 0.0932], ["Mo", 0.0568, 0.8165, 0.0363], ["S", 0.7244, 0.4827, 0.9787], ["S", 0.7233, 0.4839, 0.0923], ["Mo", 0.0574, 0.3158, 0.0361], ["S", 0.7234, 0.983, 0.9795], ["S", 0.7229, 0.982, 0.0933], ["Si", 0.5901, 0.0193, 0.7376], ["O", 0.5947, 0.7592, 0.5494], ["O", 0.7904, 0.4555, 0.7916], ["Ti", 0.5219, 0.1738, 0.8292], ["Ti", 0.7844, 0.481, 0.8563], ["O", 0.9031, 0.8662, 0.2264], ["Si", 0.3038, 0.7677, 0.7173], ["Si", 0.0048, 0.6621, 0.4786], ["O", 0.1305, 0.2589, 0.3783], ["O", 0.0368, 0.7535, 0.4287], ["Ti", 0.0546, 0.4155, 0.851], ["O", 0.9437, 0.4754, 0.8767], ["Si", 0.9666, 0.9174, 0.652], ["O", 0.637, 0.0003, 0.5175], ["O", 0.6812, 0.9844, 0.6096], ["O", 0.4257, 0.9295, 0.7236], ["Si", 0.2943, 0.0956, 0.51], ["O", 0.198, 0.795, 0.8794], ["O", 0.2804, 0.7416, 0.6592], ["O", 0.3574, 0.7444, 0.4382], ["O", 0.3207, 0.3771, 0.2549], ["O", 0.5403, 0.2966, 0.259], ["O", 0.2994, 0.9952, 0.8116], ["O", 0.3812, 0.0105, 0.633], ["O", 0.5364, 0.4909, 0.331], ["O", 0.2287, 0.563, 0.8382], ["O", 0.7622, 0.7763, 0.8002], ["O", 0.6884, 0.1111, 0.6926], ["O", 0.4117, 0.29, 0.6151], ["O", 0.6637, 0.2184, 0.6102], ["O", 0.7747, 0.3664, 0.1913], ["O", 0.0312, 0.0827, 0.6491], ["O", 0.1782, 0.4694, 0.4386], ["O", 0.4331, 0.5353, 0.5977], ["O", 0.6474, 0.3037, 0.8696], ["Si", 0.0483, 0.2361, 0.6525], ["Ti", 0.0118, 0.0452, 0.2461], ["O", 0.6612, 0.5551, 0.8565], ["O", 0.0515, 0.4449, 0.3556], ["Ti", 0.026, 0.785, 0.7296], ["O", 0.0622, 0.0599, 0.3095], ["O", 0.4062, 0.8214, 0.8231], ["O", 0.94, 0.8511, 0.5981], ["O", 0.4837, 0.6277, 0.8171], ["Ti", 0.4808, 0.1737, 0.6017], ["O", 0.3367, 0.6583, 0.7466], ["O", 0.6757, 0.1254, 0.2631], ["Ti", 0.7953, 0.9011, 0.7508], ["Si", 0.4066, 0.8864, 0.4068], ["O", 0.9801, 0.7522, 0.5195], ["O", 0.1606, 0.1297, 0.2061], ["Ti", 0.662, 0.8881, 0.3715], ["O", 0.135, 0.6402, 0.4937], ["O", 0.6226, 0.3551, 0.7107], ["O", 0.0004, 0.3407, 0.7915], ["O", 0.5064, 0.0221, 0.4401], ["O", 0.0646, 0.284, 0.8872], ["Si", 0.3564, 0.3971, 0.6314], ["Si", 0.7928, 0.0999, 0.2898], ["O", 0.8371, 0.8554, 0.6906], ["Si", 0.4768, 0.5453, 0.3748], ["O", 0.6013, 0.3551, 0.4551], ["Ti", 0.227, 0.0947, 0.7765], ["Si", 0.7355, 0.1367, 0.636], ["Si", 0.8829, 0.3597, 0.3459], ["O", 0.4198, 0.8412, 0.5764], ["O", 0.6053, 0.1213, 0.7828], ["O", 0.8379, 0.4051, 0.2959], ["Si", 0.1648, 0.9115, 0.4186], ["O", 0.6314, 0.8986, 0.749], ["O", 0.61, 0.5308, 0.7615], ["Si", 0.3629, 0.6646, 0.8051], ["O", 0.8398, 0.1958, 0.3393], ["O", 0.5969, 0.705, 0.3854], ["O", 0.076, 0.2893, 0.7081], ["O", 0.2774, 0.8981, 0.3843], ["Si", 0.7318, 0.4912, 0.743], ["O", 0.4611, 0.036, 0.8775], ["Ti", 0.4297, 0.3377, 0.2947], ["Si", 0.5839, 0.8966, 0.5636], ["O", 0.1654, 0.8094, 0.5862], ["Si", 0.4799, 0.3897, 0.4703], ["Si", 0.1576, 0.1373, 0.3562], ["O", 0.8609, 0.6192, 0.7168], ["O", 0.3972, 0.427, 0.6889], ["O", 0.4422, 0.4507, 0.423], ["O", 0.1589, 0.0261, 0.5465], ["O", 0.4331, 0.1197, 0.5392], ["O", 0.1619, 0.7467, 0.7437], ["O", 0.7408, 0.9431, 0.3109], ["O", 0.9291, 0.7022, 0.8621], ["Si", 0.4736, 0.596, 0.5432], ["Si", 0.2536, 0.6103, 0.4717], ["O", 0.248, 0.9766, 0.4688], ["Si", 0.3098, 0.8487, 0.6139], ["O", 0.7523, 0.2317, 0.4677], ["O", 0.3033, 0.1506, 0.7175], ["O", 0.7954, 0.38, 0.3893], ["Si", 0.7533, 0.3691, 0.4463], ["Si", 0.17, 0.4217, 0.3825], ["O", 0.4287, 0.2602, 0.7957], ["O", 0.0496, 0.9293, 0.7689], ["O", 0.5301, 0.5062, 0.5132], ["Si", 0.658, 0.0626, 0.4635], ["O", 0.1635, 0.2198, 0.7891], ["O", 0.1156, 0.0149, 0.3965], ["Ti", 0.7053, 0.3004, 0.2505], ["O", 0.1896, 0.3381, 0.6227], ["O", 0.8673, 0.5105, 0.473], ["O", 0.3367, 0.2474, 0.4868], ["O", 0.3209, 0.2073, 0.3397], ["O", 0.9061, 0.2289, 0.6325], ["Si", 0.063, 0.8607, 0.5628], ["O", 0.3239, 0.5228, 0.3575], ["O", 0.7252, 0.9944, 0.4269], ["O", 0.0819, 0.8789, 0.6739], ["O", 0.9169, 0.1421, 0.2503], ["Si", 0.626, 0.6236, 0.8116], ["Ti", 0.4509, 0.3294, 0.7293], ["O", 0.5011, 0.8864, 0.3616], ["Si", 0.0381, 0.2355, 0.7633], ["Si", 0.3375, 0.9042, 0.8489], ["O", 0.3406, 0.5867, 0.5141], ["O", 0.9009, 0.0811, 0.7649], ["H", 0.8537, 0.3711, 0.1743], ["H", 0.2246, 0.2298, 0.2109], ["H", 0.294, 0.4463, 0.2618], ["H", 0.8193, 0.7953, 0.242], ["H", 0.1896, 0.7044, 0.8856], ["H", 0.1215, 0.2449, 0.8766], ["H", 0.9011, 0.7691, 0.8525], ["H", 0.0306, 0.7486, 0.8684]]}, "definitions": "The barrier for holes is the channel's valence edge less the insulator's, and that for electrons is the insulator's conduction edge less the channel's. By our own rule, the glass's valence edge passes over one filled level for every 20 anions, which in oxides usually puts it 0.2 to 0.7 eV under the highest, and with nitrogen can put it further. Its conduction edge passes over up to as many empty levels that are spread over fewer than ten atoms.", "run_times": ["r²SCAN and HSE06 on the channel in our DFT code, 2 runs (3 to 12 atoms): 8 to 30 s each on 16 vCPUs (AMD EPYC, Intel Xeon).", "melt, quench and vibrations of the glass with PET-MAD, 6 runs (111 atoms): 951 to 2,157 s each on 4 vCPUs (AMD EPYC, Intel Xeon).", "r²SCAN relaxation of the glass in our DFT code, 6 runs (111 atoms): 108 to 285 s each on 16 vCPUs (AMD EPYC).", "levels of the glass in our DFT code, once with HSE06 and twice with dielectric-dependent PBE0, 6 runs (111 atoms): 272 to 908 s each on 16 vCPUs (AMD EPYC, Intel Xeon).", "melt and quench of the film with PET-MAD, 16 runs (132 atoms): 1,597 to 3,472 s each on 4 vCPUs (AMD EPYC).", "relaxation of the sheet on the film with PET-MAD and D3, 16 runs (168 atoms): 308 to 651 s each on 4 vCPUs (AMD EPYC).", "r²SCAN+rVV10 relaxation of the stack in our DFT code, 16 runs (168 atoms): 65 to 126 s each on 16 vCPUs (AMD EPYC)."]}